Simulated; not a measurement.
{"formula": "Mn2SiO4", "space_group": "Pnma", "property": "sound speeds, the Debye temperature, and rough estimates of the thermal conductivity", "method": {"name": "Christoffel's equation for sound, starting from the crystal as relaxed in SCAN", "program": "VASP 6.6.1", "run_in": "SCAN", "by_quantity": ["Debye temperature, longitudinal speed of sound, transverse speed of sound: SCAN, from the elastic constants"], "in_general": "The elastic constants, from strained cells in the ground state's own method, give the speeds and the Debye temperature. Cahill's model gives the conductivity of a glass, and Slack's formula a rough one for the crystal, with no scattering calculated and the anharmonicity guessed from Poisson's ratio. In our test on 51 measured crystals, with r²SCAN's elastic constants, Slack's was typically off by a factor of 2.6, either way. The ground state's own program gives the stresses. Our own scripts fit the elastic constants to them, and apply the published formulas."}, "values": {"longitudinal_sound_speed_of_a_polycrystal_in_km/s": 6.88, "shear_sound_speed_of_a_polycrystal_in_km/s": 3.46, "Debye_mean_of_the_sound_speeds_in_km/s": 3.86, "highest_sound_speed_in_any_direction_in_km/s": 7.83, "lowest_sound_speed_in_any_direction_in_km/s": 3.08, "acoustic_impedance_of_a_polycrystal_in_MRayl": 28.9, "Debye_temperature_from_the_elastic_constants_in_K": 510, "least_lattice_thermal_conductivity_at_300_K_by_Cahill's_model_in_W/(m_K)": 1.23, "lattice_thermal_conductivity_at_300_K_by_Slack's_formula_in_W/(m_K)": 2.4}, "structure": {"cell": {"a": 10.5, "b": 6.239, "c": 4.88}, "sites": [["Mn", "4a", 0, 0, 0], ["Mn", "4c", 0.2182, 0.25, 0.4847], ["Si", "4c", 0.4028, 0.25, 0.927], ["O", "4c", 0.0472, 0.25, 0.711], ["O", "4c", 0.406, 0.25, 0.2584], ["O", "8d", 0.1647, 0.5406, 0.286]], "relaxed_in": "SCAN", "starting_structure": "a measured one from the Crystallography Open Database"}, "notes_on_the_results": {"notes": ["Sound, from the elastic constants by VASP's SCAN: in a polycrystal 6.88 km/s lengthwise and 3.46 in shear, from a bulk modulus of 132 GPa, a shear modulus of 50.3 GPa and a density of 4.20 g/cm³. Its acoustic impedance is 28.9 MRayl.", "The three waves' speeds in km/s are 6.22, 3.56 and 3.08 along a; 7.15, 3.41 and 3.08 along b; 7.83, 3.56 and 3.41 along c. Over all directions they range from 3.08 to 7.83.", "Debye temperature: 510 K, from a mean speed of 3.86 km/s, which is over the single crystal's directions and weights the slowest waves most.", "Cahill's model gives 1.23 W/(m K) at 300 K for the conductivity that its lattice would have as a glass, which is roughly the least that it could have.", "Slack's formula gives 2.4 W/(m K) at 300 K, for 28 atoms in the primitive cell and a Grüneisen parameter of 1.98, which is only guessed from Poisson's ratio, 0.33. No scattering of phonons was calculated."]}, "run_times": {"this_calculation": ["The learned potential PET-OMat, finite-difference Hessian to precondition DFT's relaxation, 7 runs (28 atoms): 14 to 17 s each on 4 vCPUs (AMD EPYC), summing to 1.9 min.", "VASP, SCAN relaxation in a fixed cell for the elastic constants, 7 runs (28 atoms, 60 k-points, spin-polarised): from 11 min (2 steps) to 56 min (6 steps) on 32 vCPUs, summing to 4.4 h.", "Together these used 140 vCPU-hours."]}}